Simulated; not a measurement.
{"formula": "Ag2CdSnSe4", "space_group": "I-42m", "property": "Mössbauer parameters", "of": {"nucleus": "119Sn"}, "method": {"name": "r²SCAN+rVV10", "program": "dft", "known_error": "In our tests its isomer shifts missed 27 measured ones by 0.12 mm/s on average, and its splittings were typically a quarter off, and too large for tin(II)."}, "notes": ["The parameters are for atoms at rest. Velocities are for the γ ray of 23.87 keV. The splitting has the sign of eQVzz, for the excited level's tabulated quadrupole moment Q of −132 mb (Stone, IAEA, INDC(NDS)-0833, 2021).", "The isomer shift is against CaSnO₃ or SnO₂, from the density at the nucleus by a straight line that is fitted to the measured shifts of 27 sites. How well it ranks similar crystals hasn't been tested.", "Spin–orbit coupling is left out, which can move the gradients at and beside Sn. In our tests it moved some heavy elements' by next to nothing, and Bi's in Bi₂Se₃ by over half.", "The remaining notes are on the crystal's structure and ground state.", "The ground state's two gaps alone don't show whether spin–orbit coupling has inverted the bands.", "r²SCAN+rVV10 puts Cu's and Ag's filled d levels too high, so such a compound's gap is typically 0.6 to 1.1 eV too narrow, and can close."], "caution": "The crystal's structure or ground state is in some doubt; see the notes after the results.", "values": {"sites": {"Sn": {"isomer_shift_mm_per_s": 1.68, "quadrupole_splitting_mm_per_s": -0.04, "Vzz_1e21_V_per_m2": 0.49, "asymmetry": 0, "Vzz_axis": "along c"}}}, "structure": {"cell": {"a": 5.971, "c": 12.358}, "sites": [["Ag", "4d", 0, 0.5, 0.25], ["Cd", "2a", 0, 0, 0], ["Sn", "2b", 0, 0, 0.5], ["Se", "8i", 0.2422, 0.2422, 0.376]], "relaxed_in": "r²SCAN+rVV10", "starting_structure": "a calculated one from the Open Quantum Materials Database"}, "ground_state": {"method": "r²SCAN+rVV10", "program": "dft", "energy_above_hull_meV_per_atom": 14, "magnetic_order": "none"}, "notes_on_the_results": {"notes": ["By Löwdin's projections, Sn's valence shell holds 1.28 s and 2.02 p electrons, of which the p orbital along the axis of Vzz holds 0.65 electrons, and the two across it 0.68 each on average. These counts move charge from anions to cations, so they compare only between sites with like neighbours, and to about 0.03 electron. In our tests an imbalance of under 0.2 electron followed the gradient poorly. In a few test crystals an s electron was worth about +3.6 mm/s of shift, and a p electron −0.4.", "The remaining notes are on the crystal's structure and ground state.", "Learned potentials relaxed some other structures of this formula and put them higher, and DFT didn't calculate them, so one may still be lower."]}, "run_times": {"this_property": ["r²SCAN+rVV10 single point with electric field gradients (8 atoms, 200 k-points): 19 s on 4 vCPUs (AMD EPYC).", "r²SCAN+rVV10 single point (8 atoms, 200 k-points): 26 s on 4 vCPUs (AMD EPYC).", "Together these used 3.0 vCPU-minutes."]}}